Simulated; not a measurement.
{"formula": "C20H15NO", "space_group": "P-1", "property": "band gap", "method": {"name": "HSE06, without phonons or spin–orbit coupling, but for the values that name the coupling", "program": "dft", "known_error": ""}, "notes": ["Coordinates of k are in the reciprocal axes of the conventional cell."], "values": {"band_gap_eV": 2.82, "gap_type": "direct", "valence_top_at": "zone-boundary point k = (0.5, 0.5, 0.5)", "conduction_bottom_at": "zone-boundary point k = (0.5, 0.5, 0.5)", "least_direct_gap_eV": 2.82, "band_gap_with_spin_orbit_eV": 2.82}, "structure": {"cell": {"a": 7.019, "b": 8.848, "c": 11.745, "alpha": 88.68, "beta": 81.2, "gamma": 68.47}, "sites": [["C", "2i", 0.0153, 0.1894, 0.1995], ["C", "2i", 0.0232, 0.8019, 0.3168], ["C", "2i", 0.03, 0.0329, 0.6645], ["C", "2i", 0.0428, 0.0286, 0.2324], ["C", "2i", 0.0936, 0.6571, 0.6095], ["C", "2i", 0.099, 0.2118, 0.0905], ["C", "2i", 0.1116, 0.6662, 0.7259], ["C", "2i", 0.1297, 0.7527, 0.2027], ["C", "2i", 0.1456, 0.8966, 0.1494], ["C", "2i", 0.1752, 0.5907, 0.1622], ["C", "2i", 0.2148, 0.5188, 0.5418], ["C", "2i", 0.2376, 0.9235, 0.0397], ["C", "2i", 0.2569, 0.5338, 0.7715], ["C", "2i", 0.2935, 0.1197, 0.9065], ["C", "2i", 0.3598, 0.8011, 0.9559], ["C", "2i", 0.3581, 0.386, 0.5872], ["C", "2i", 0.3787, 0.3968, 0.7027], ["C", "2i", 0.4073, 0.0012, 0.8253], ["C", "2i", 0.444, 0.8377, 0.8511], ["C", "2i", 0.4833, 0.2347, 0.515], ["H", "2i", 0.0177, 0.2414, 0.4275], ["H", "2i", 0.0178, 0.2801, 0.6235], ["H", "2i", 0.0891, 0.3302, 0.0596], ["H", "2i", 0.1162, 0.9624, 0.587], ["H", "2i", 0.1383, 0.5143, 0.2321], ["H", "2i", 0.1992, 0.5135, 0.4517], ["H", "2i", 0.2617, 0.2476, 0.8943], ["H", "2i", 0.2755, 0.5395, 0.8612], ["H", "2i", 0.3842, 0.6771, 0.9787], ["H", "2i", 0.3766, 0.8348, 0.4491], ["H", "2i", 0.394, 0.1563, 0.5124], ["H", "2i", 0.469, 0.0351, 0.7428], ["H", "2i", 0.4951, 0.2976, 0.7387], ["H", "2i", 0.4617, 0.259, 0.2114], ["H", "2i", 0.5293, 0.2627, 0.4264], ["O", "2i", 0.241, 0.5295, 0.0636], ["N", "2i", 0.21, 0.084, 0.0129]], "relaxed_in": "r²SCAN+rVV10", "starting_structure": "a measured one from the Crystallography Open Database"}, "ground_state": {"method": "r²SCAN+rVV10", "program": "dft", "energy_above_hull_meV_per_atom": 191, "band_gap_eV": 2.24, "magnetic_order": "none"}, "notes_on_the_results": {"notes": ["Spin–orbit coupling doesn't change the gap in r²SCAN on this structure, and so is taken not to change HSE06's.", "The remaining notes are on the crystal's structure and ground state.", "Its volume ends 7% smaller than in the measured structure from which it began. The calculation leaves out thermal and zero-point expansion."]}, "run_times": {"this_property": ["HSE06 single point with band energies (74 atoms, 18 k-points, bands at 6 k-points): 48 s on 32 vCPUs (Intel Xeon).", "r²SCAN single point, 2 runs (74 atoms): 28 s (72 k-points) and 30 s (18 k-points) on 16 vCPUs (Intel Xeon).", "r²SCAN single point with band energies, 3 runs (74 atoms, 18 k-points): from 20 s (bands at 24 k-points) to 36 s (bands at 94 k-points) on 16 vCPUs (Intel Xeon), summing to 85 s.", "r²SCAN+SOC single point with band energies (74 atoms, 18 k-points, with a search for the band edges over many further k-points): 91 s on 16 vCPUs (Intel Xeon).", "Together these used 88 vCPU-minutes.", "Of these, the runs added for a study of the band edges with spin–orbit coupling (methods run: r²SCAN, r²SCAN+SOC) used 62 vCPU-minutes.", "A calculation may also rest on runs that weren't added for it."]}}